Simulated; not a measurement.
{"formula": "Ag2ZnSnS4", "space_group": "I-42m", "property": "vacancy", "of": {"defect": "S vacancy", "charge": 0}, "method": {"name": "r²SCAN supercell, relaxed in a fixed cell", "program": "dft", "known_error": "In 25 pure metals the vacancy's energy was 0.3 eV from the measured one on average and up to 1.1 eV off, and five vacancies other than O's in compounds with a gap were 0.2 to 1.1 eV too low; no alloy or metallic compound was checked, and of magnetic compounds only two oxides, whose O vacancies were 0.3 and 0.9 eV too high."}, "notes": ["It is in a supercell of 64 atoms that repeats every 11.0 Å.", "In the compound the chemical potential of S is at most its element's, and wherever it is lower, the vacancy costs less by as much.", "Only the neutral defect was calculated, though in a crystal with a gap a charged one may cost less.", "The values leave out spin–orbit coupling.", "The remaining notes are on the crystal's structure and ground state.", "A real form can lie above another if it is made at high pressure or temperature. DFT can also misrank two forms, as r²SCAN puts rutile above anatase, and hcp Co above bcc.", "r²SCAN puts Cu's and Ag's filled d levels too high, so such a compound's gap is typically 0.6 to 1.1 eV too narrow, and can close."], "caution": "The crystal's structure or ground state is in some doubt; see the notes after the results.", "values": {"formation_energy_with_its_atom_put_in_its_element_eV": 1.54, "the_same_with_no_atom_moved_eV": 2.71, "element_as": "orthorhombic S₈ (space group Fddd)", "change_of_net_moment_muB": 0.0}, "structure": {"cell": {"a": 5.482, "c": 12.202}, "sites": [["Ag", "4d", 0, 0.5, 0.25], ["Zn", "2a", 0, 0, 0], ["Sn", "2b", 0, 0, 0.5], ["S", "8i", 0.2442, 0.2442, 0.1145]], "relaxed_in": "r²SCAN", "starting_structure": "a calculated one from the Materials Project"}, "ground_state": {"method": "r²SCAN", "program": "dft", "energy_above_hull_meV_per_atom": 20, "magnetic_order": "none"}, "notes_on_the_results": {"notes": ["Relaxing moves the nearest atoms: 1 Zn by 0.66 Å outwards; 1 Sn by 0.51 Å inwards; 2 Ag by 0.64 Å inwards on average. The distances that shorten by 0.4 Å or more, to under 3.6 Å, are 1 Ag–Ag from 3.88 to 2.83 Å, 2 Ag–Sn from 4.10 to 2.94 Å, 2 Ag–Ag from 3.88 to 3.46 Å and 1 Sn–Zn from 3.88 to 3.46 Å.", "The crystal's gap in r²SCAN is 0.67 eV, and the vacancy leaves no level deep in it, and no free electrons or holes. Its filled levels lie in the valence band or near it, so any electrons that it frees lie that low, which doesn't rule out a deep donor.", "A learned potential (PET-OMat) gave DFT its first guess. It also pushed the atoms around this vacancy to look for other minima, and the lowest that it reached in that way led DFT to the form that counts. Such a search can miss a still lower one. Also relaxed: the same site from its first guess, 0.22 eV higher (its largest move is Zn's 0.64 Å and its shortest new contact is Ag–Ag at 3.39 Å).", "The remaining notes are on the crystal's structure and ground state.", "The crystal lies 20 meV per atom above another structure of this formula, one from Alexandria in space group I-4."]}, "run_times": {"this_property": ["The learned potential PET-OMat, relaxations of a supercell with a vacancy (63 atoms, 1 defect position): 50 s on 16 vCPUs (AMD EPYC).", "r²SCAN relaxation in a fixed cell, 4 runs (9 k-points): from 37 s (64 atoms, 5 steps) to 76 s (63 atoms, 9 steps) on 16 vCPUs (AMD EPYC), summing to 3.6 min.", "r²SCAN single point, 8 runs (63 atoms): from 22 s (9 k-points) to 72 s (32 k-points) on 16 vCPUs (AMD EPYC), summing to 6.0 min.", "r²SCAN single point (8 atoms, 72 k-points): 8 s on 4 vCPUs (AMD EPYC).", "Together these used 2.8 vCPU-hours.", "Its runs, timed or not, include those on the perfect crystal, but not any shared ones behind its element's energy."]}}